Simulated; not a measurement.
{"formula": "HgIn2Te4", "space_group": "I-4", "property": "relaxed structure and ground state", "method": {"name": "HSEsol", "program": "dft", "in_general": "The crystal is relaxed with density functional theory in a plane-wave PAW code, using HSEsol, a hybrid of PBEsol with a quarter of exact exchange at short range, with spin. DFT starts from a learned potential's guess (PET-MAD or PET-OMat) where that lies near the starting structure, and from the starting structure too where the guess goes far. A few collinear magnetic orders are tried wherever a moment survives, and the relaxation keeps the starting symmetry unless such an order lowers it. All this is at 0 K, for perfectly ordered crystals, without zero-point energy, spin–orbit coupling, a Hubbard U or long-range dispersion forces. Here r²SCAN relaxes each crystal first and searches its magnetic orders. HSEsol then relaxes it again on a coarser k-mesh, and its energy is corrected to the usual mesh by the change that r²SCAN shows between the two. In HSE06, where we tested it, that leaves an error of about 2 meV per atom in an insulator, and up to 20 in a metal. Where both functionals give a crystal no moments and a gap of over 0.15 eV, and r²SCAN shows that the coarser mesh displaces its structure, that is corrected in the same way.", "caveats": ["Spin–orbit coupling, which is left out, may narrow this gap. In our tests on 257 tellurides, pooled over methods from PBE and r²SCAN to hybrids and G₀W₀, it took 0.2 eV off the gap in the median, and up to 0.6.", "HSEsol keeps HSE06's screening length, which HSE06's authors chose partly by its agreement with 13 solids' measured band gaps, and this crystal may have been among them.", "Two orderings of Hg and In have been reported. This is the one in I-4, and the one in I-42m is calculated apart."]}, "structure": {"cell": {"a": 6.244, "c": 12.36}, "sites": [["Hg", "2a", 0, 0, 0], ["In", "2b", 0, 0, 0.5], ["In", "2c", 0, 0.5, 0.25], ["Te", "8g", 0.2234, 0.2724, 0.6379]], "relaxed_in": "HSEsol", "starting_structure": "a measured one from the Crystallography Open Database", "before_relaxation": {"space_group": "I-4", "cell": {"a": 6.186, "c": 12.37}, "sites": [["Hg", "2a", 0, 0, 0], ["In", "2b", 0, 0, 0.5], ["In", "2c", 0, 0.5, 0.25], ["Te", "8g", 0.23, 0.27, 0.635]]}}, "values": {"volume_Å3_per_atom": 34.43, "density_g_per_cm3": 6.48, "formation_energy_eV_per_atom": -0.396, "band_gap_eV": 1.28, "least_direct_gap_eV": 1.28, "magnetic_order": "none"}, "measured": ["Measured at an unlisted temperature: a = 6.186 Å and c = 12.370 Å (Hahn et al., Zeitschrift für anorganische und allgemeine Chemie 279, 241, 1955; COD 1537380). The relaxed volume is 1.8% larger. In the measured cell, the relaxed fractional coordinates put every atom within 0.06 Å of its measured place."], "notes_on_the_results": {"notes": ["Relaxed HgIn₂Te₄: space group I-4, 7 atoms in the primitive cell, 34.43 Å³ per atom, 6.48 g/cm³", "Neighbours: Hg has 4 Te at 2.81 Å [HgTe₄ tetrahedron, angles 105 to 112°]. In1 has 4 Te at 2.78 Å [InTe₄ tetrahedron, angles 104 to 112°]. In2 has 4 Te at 2.79 Å [InTe₄ tetrahedron, angles 104 to 120°]. Te has 2 In at 2.78 and 2.79 Å and 1 Hg at 2.81 Å.", "Formation energy: −0.396 eV per atom, from solid Hg (space group R-3m), tetragonal In (space group I4/mmm) and trigonal Te (space group P3_121).", "Magnetism: no moments.", "r²SCAN had relaxed the crystal to 36.26 Å³ per atom.", "Band gap (HSEsol): 1.28 eV, direct, at Γ. Spin–orbit coupling, which is left out, may narrow this gap. In our tests on 257 tellurides, pooled over methods from PBE and r²SCAN to hybrids and G₀W₀, it took 0.2 eV off the gap in the median, and up to 0.6. On this structure r²SCAN's gap is 1.06 eV, and direct."]}, "run_times": {"this_calculation": ["r²SCAN single point, 4 runs (7 atoms): from 11 s (32 k-points) to 24 s (6×6×6 k-mesh) on 4 vCPUs, summing to 75 s.", "r²SCAN relaxation, 2 runs (7 atoms): 13 s (144 k-points, 2 steps) and 25 s (75 k-points, 6 steps) on 4 vCPUs.", "HSEsol relaxation (7 atoms, 32 k-points, 5 steps): 5.4 min on 16 vCPUs (Intel Xeon).", "r²SCAN single point with band energies, 2 runs (7 atoms, 36 k-points): 15 s (bands at 18 k-points) and 20 s (bands at 62 k-points) on 4 vCPUs (AMD EPYC).", "HSEsol single point with band energies (7 atoms, 75 k-points, bands at 3 k-points): 88 s on 16 vCPUs (AMD EPYC).", "Together these used 2.0 vCPU-hours."]}}